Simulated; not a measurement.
{"formula": "Cu3VS4", "space_group": "P-43m", "property": "an insulator's quasiparticle gap, as photoemission measures it", "method": {"name": "G₀W₀, starting from the crystal as relaxed in r²SCAN", "program": "dft", "settings": {"start": "PBE"}, "as_run": ["G₀W₀ from PBE, by the DFT code, on the structure that r²SCAN relaxed in the DFT code, with the screening's full dependence on frequency and without spin–orbit coupling or phonons."], "by_quantity": ["band gap, least direct gap: G₀W₀ from PBE"], "in_general": "One step of many-body perturbation theory corrects a starting functional's band edges for screened exchange and correlation. Excitons, phonons and spin–orbit coupling, which usually lower absorption edges, are left out. Started from r²SCAN it averaged 0.1 eV above 24 simple solids' measured gaps, and started from HSE06 0.3, scattering by 0.2. Those tests extrapolated the basis, where this calculation takes the DFT code's correction for it, and their errors needn't hold where compact d or f levels form a band edge. The DFT code calculates the quasiparticle levels. Our own scripts extrapolate them in k-points, apply the DFT code's correction for the incomplete basis, interpolate the corrections onto the crystal's denser bands, and for heavy atoms may estimate spin–orbit coupling from its effect in r²SCAN.", "caveats": ["One step of GW depends on its start. From PBE it usually leaves gaps too narrow, most with shallow filled d levels, or where it more than doubles PBE's gap."]}, "notes": ["G₀W₀ from PBE, by the DFT code, on the structure that r²SCAN relaxed in the DFT code, with the screening's full dependence on frequency and without spin–orbit coupling or phonons."], "caution": "Some of these results are doubtful; see the notes after them.", "structure": {"cell": {"a": 5.377}, "sites": [["Cu", "3c", 0, 0.5, 0.5], ["V", "1b", 0.5, 0.5, 0.5], ["S", "4e", 0.2634, 0.2634, 0.2634]], "relaxed_in": "r²SCAN", "starting_structure": "a measured one from the Crystallography Open Database"}, "values": {"band_gap_by_G₀W₀_from_PBE_in_eV": 2.09, "least_direct_gap_by_G₀W₀_from_PBE_in_eV": 2.37, "excess_of_the_least_direct_gap_over_the_band_gap_by_G₀W₀_from_PBE_in_eV": 0.28}, "notes_on_the_results": {"notes": ["Band gap by G₀W₀: 2.09 eV, indirect, from R to X. The least direct gap is 2.37 eV, at a point near k = (0.5, 0.5, 0.2). Here k is in the reciprocal axes of the conventional cell.", "In PBE, G₀W₀'s two edge states lie 1.05 eV apart. The quasiparticles' weights Z are 0.70 at the top and 0.68 at the bottom.", "Convergence: 54 k-points, with the screening and the empty bands cut off at 100 eV, give an unconverged 2.20 eV between the final edge states. Extrapolating the mesh, from 32 and 54 points, changes that by −0.01 eV. The DFT code's own correction for the incomplete basis, taken from two further runs on that finer mesh, one without it and one with it and with the program's own choice of bands and screening cutoff, changes those states' separation by −0.10 eV. An edge lies between the mesh's points, where the correction is interpolated. The numerical error is about ±0.25 eV, mostly from the basis. That error's share from the basis isn't measured for this crystal, but is taken as 40% of the correction, and at least 0.25 eV.", "The compact d levels of Cu and V converge very slowly with the basis in GW, so where they form a band edge, the gap rests on the DFT code's correction for that basis, and may be off by a few tenths of an eV. But its accuracy isn't established for V, where the error may be larger. Spin–orbit coupling narrows r²SCAN's gap by 0.03 eV."], "on_the_method": {"caveats": ["The compact d levels of Cu and V converge very slowly with the basis in GW, so where they form a band edge, the gap rests on the DFT code's correction for that basis, and may be off by a few tenths of an eV. But its accuracy isn't established for V, where the error may be larger.", "An edge lies between the mesh's points, where the correction is interpolated. The numerical error is about ±0.25 eV, mostly from the basis. That error's share from the basis isn't measured for this crystal, but is taken as 40% of the correction, and at least 0.25 eV."], "uncertainty_of_the_calculation": {"band gap": "0.25 eV"}}}, "run_times": {"this_calculation": ["G₀W₀@PBE quasiparticle energies with their ground state, 2 runs (8 atoms, 400 bands, 100 eV screening cutoff): 1.9 min (32 k-points) and 3.6 min (54 k-points) on 4 vCPUs (Intel Xeon).", "G₀W₀@PBE quasiparticle energies without the basis correction, with their ground state (8 atoms, 54 k-points, 400 bands, 100 eV screening cutoff): 24 s on 4 vCPUs (Intel Xeon).", "G₀W₀@PBE quasiparticle energies with the basis correction, with their ground state (8 atoms, 54 k-points, 264 bands, 100 eV screening cutoff): 25 s on 4 vCPUs (Intel Xeon).", "r²SCAN single point with band energies, 2 runs (8 atoms, 54 k-points): 5 s (bands at 8 k-points) and 6 s (bands at 1 k-point) on 4 vCPUs.", "r²SCAN+SOC single point with band energies (8 atoms, 54 k-points, with a search for the band edges over many further k-points): 26 s on 16 vCPUs (AMD EPYC).", "Together these used 33 vCPU-minutes."]}}